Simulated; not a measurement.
{"formula": "GeTe3", "space_group": "Pmm2", "property": "relaxed structure and formation energy", "method": {"name": "r²SCAN+rVV10", "program": "our DFT code", "known_error": "On compounds with a large volume per atom in our tests, it missed measured formation enthalpies by 0.06 eV per atom and volumes by 1.7% on average. Its competing phases and elements may have used one too. Put on one zero, their energies agreed within 0.13 meV per atom in nine of ten, but about one magnetic run in fifty ended in another state."}, "notes": ["A learned potential took the relaxation's first steps, and DFT finished it. No distortion of lower symmetry was looked for, except any that an order of spins or orbitals brings, so the crystal may be unstable against one.", "The values with spin–orbit coupling rest on a further run, with no atom moved. All the others leave it out.", "The hull is built from a list of measured and predicted phases of these elements, in the same method. Most of those were relaxed by a learned potential and then loosely by DFT, which in a few left the potential's cell as it was.", "The states at the Fermi level are averaged over about 0.1 eV.", "A label such as Te1 counts that element's sites, in the structure's order.", "The formation energy is relative to diamond Ge and trigonal Te.", "Our list of phases has no other structure of this formula, so none was compared."], "values": {"formation_energy_eV_per_atom": 0.058, "energy_above_hull_meV_per_atom": 93, "cohesive_energy_eV_per_atom": 2.83, "band_gap_eV": 0.0, "states_at_fermi_level_per_eV_per_atom": 0.35, "unenhanced_sommerfeld_coefficient_mJ_per_K2_per_mol_of_atoms": 0.82, "density_g_per_cm3": 6.29, "volume_Å3_per_atom": 30.05, "magnetic_order": "none", "formation_energy_with_spin_orbit_eV_per_atom": 0.062, "band_gap_with_spin_orbit_eV": 0.0, "states_at_fermi_level_with_spin_orbit_per_eV_per_atom": 0.35, "dimensions_of_bonding": 3, "is_polar": true, "nearest_neighbours_Å": {"Ge–Te": 2.83, "Te–Te": 3.09}, "neighbours": {"Ge": "6 Te (2 at 2.83, 2 at 3.11 and 2 at 3.44 Å)", "Te1": "4 Te (2 at 3.09 and 2 at 3.14 Å) and 2 Ge at 3.11 Å", "Te2": "4 Ge (2 at 2.83 and 2 at 3.44 Å) and 2 Te at 3.11 Å", "Te3": "6 Te (2 at 3.09, 2 at 3.11 and 2 at 3.14 Å)"}, "lowest_mixture_of_other_formulas": [{"formula": "GeTe", "space_group": "R-3m", "share_of_atoms": 0.5, "formation_energy_eV_per_atom": -0.069, "structure_is_from": "Alexandria"}, {"formula": "Te", "share_of_atoms": 0.5}], "energy_above_that_mixture_meV_per_atom": 93}, "structure": {"cell": {"a": 4.214, "b": 6.203, "c": 4.598}, "sites": [["Ge", "1a", 0, 0, 0], ["Te", "1b", 0, 0.5, 0.0399], ["Te", "1c", 0.5, 0, 0.5905], ["Te", "1d", 0.5, 0.5, 0.5475]], "relaxed_in": "r²SCAN+rVV10", "before_relaxation": {"source": "a calculated one from the Alexandria database", "space_group": "Pmm2", "cell": {"a": 4.324, "b": 6.308, "c": 4.541}, "sites": [["Ge", "1a", 0, 0, 0], ["Te", "1b", 0, 0.5, 0.0406], ["Te", "1c", 0.5, 0, 0.5854], ["Te", "1d", 0.5, 0.5, 0.5496]]}}, "repeats": [{"of": "relaxation and ground state", "report": ["VASP relaxed GeTe₃ again in r²SCAN+rVV10, from our DFT code's structure but with its own starting spins, with VASP's own PAW files and energies of the elements. Our DFT code's values are in brackets.", "It has space group Pmm2, with a = 4.203 Å (4.214 Å), b = 6.202 Å (6.203 Å), c = 4.629 Å (4.598 Å), and no atom shifted by more than 0.004 Å within the cell.", "Formation energy: 0.053 eV per atom (0.058).", "Volume: 30.16 Å³ per atom (30.05).", "Gap: 0.00 eV (0.00)."], "run_times": {"this_calculation": ["The learned potential PET-OMat, finite-difference Hessian to precondition DFT's relaxation, 2 runs (4 atoms): 9 to 12 s each on 4 vCPUs (AMD EPYC)."]}}], "notes_on_the_results": {"notes": ["No moments survive from a start with parallel spins. The first, coarse run had moments, which died in the relaxation."]}, "run_times": {"relaxation_and_ground_state": ["The learned potential PET-MAD, first guess at the structure, which DFT may not use (4 atoms): 13 s on 4 vCPUs (AMD EPYC).", "Our DFT code, r²SCAN+rVV10 single point, 3 runs (4 atoms): from 8 s (240 k-points, light settings) to 15 s (240 k-points, spin-polarised, light settings) on 4 vCPUs (Intel Xeon 6975P-C), summing to 32 s.", "Our DFT code, r²SCAN+rVV10 relaxation, 2 runs (4 atoms, 320 k-points, spin-polarised, 7 steps): 49 to 50 s each on 4 vCPUs (Intel Xeon 6975P-C).", "Our DFT code, r²SCAN+rVV10 relaxation (4 atoms, 1,728 k-points, 10 steps): 21 s on 16 vCPUs (AMD EPYC).", "Our DFT code, r²SCAN+rVV10 single point with band energies (4 atoms, 392 k-points, bands at 315 k-points): 15 s on 4 vCPUs (AMD EPYC 9R45).", "Our DFT code, r²SCAN+rVV10 single point with density of states (4 atoms, 1,372 k-points): 31 s on 4 vCPUs (Intel Xeon 6975P-C).", "Our DFT code, r²SCAN+rVV10+SOC single point with density of states (4 atoms, 1,372 k-points): 69 s on 4 vCPUs (AMD EPYC 9R45).", "Together these used 23 vCPU-minutes."]}}